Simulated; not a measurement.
{"formula": "Al3Sn(BO3)4", "space_group": "R32", "property": "Bader charges", "method": {"name": "r²SCAN, with Bader's analysis of the density", "program": "our DFT code", "known_error": "In our tests on over 100 crystals, our DFT code's and VASP's mean charges of an element differed by 0.01 e in the median, and by about 0.3 e at most, in perchlorates, where our DFT code's match a calculation with all the electrons."}, "notes": ["Sites are numbered by element in the order of the structure's list, and are given only where an element's atoms differ by 0.05 e or more.", "A Bader charge is not an oxidation state: in a salt it's usually smaller, and in an alloy it also counts how the atoms share the space.", "Our own script averages the atoms' charges, and gives any maximum of the density on a bond between two like atoms of a non-metal or metalloid to those atoms.", "The values leave out spin–orbit coupling.", "The remaining notes are on the crystal's structure and ground state.", "r²SCAN can choose the wrong magnetic order, or give one to a crystal that really has none."], "caution": "The crystal's structure or ground state is in some doubt; see the notes after the results.", "structure": {"cell": {"a": 9.305, "c": 7.185}, "sites": [["Al", "9d", 0.5569, 0, 0], ["Sn", "3a", 0, 0, 0], ["B", "3b", 0, 0, 0.5], ["B", "9e", 0.4446, 0, 0.5], ["O", "9e", 0.5918, 0, 0.5], ["O", "9e", 0.8515, 0, 0.5], ["O", "18f", 0.0335, 0.2185, 0.1867]], "relaxed_in": "r²SCAN", "starting_structure": "a calculated one from the Alexandria database"}, "values": {"mean_charges_e": {"Al": 2.61, "Sn": 2.0, "B": 2.43, "O": -1.63}, "charges_of_unlike_sites_e": {"O1": -1.68, "O2": -1.68, "O3": -1.58}, "mean_basin_volumes_Å3": {"Al": 3.2, "Sn": 13.9, "B": 1.4, "O": 12.5}}, "ground_state": {"method": "r²SCAN", "program": "our DFT code", "energy_above_hull_meV_per_atom": 56, "magnetic_order": "antiferromagnetic"}, "notes_on_the_results": {"notes": ["The remaining notes are on the crystal's structure and ground state.", "In r²SCAN, a gap as narrow as this crystal's is often half the real one, or less.", "By the formula's charges, its Sn has a partly filled s shell, so in the real crystal those ions may split into two valences, and have no moments. In our tests the lowest forms of BaBiO₃, SrBiO₃ and BiO₂ had two Bi sites and no moments."]}, "run_times": {"this_property": ["Our DFT code, r²SCAN single point with Bader charges (80 atoms, 4×4×4 k-mesh, spin-polarised): 2.6 min on 16 vCPUs (AMD EPYC)."]}}